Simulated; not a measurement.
{"formula": "FeGeMoO6", "space_group": "P4_2nm", "property": "lattice thermal conductivity", "of": {"temperature_K": 300}, "method": {"name": "the phonons' Boltzmann equation with three-phonon, four-phonon and isotope scattering but none by spins, and wave-like tunnelling between branches, on forces from r²SCAN+U", "program": "The DFT code, phono3py 4.13 and FourPhonon 1.3, with our own scripts for the force constants", "known_error": "In our test of r²SCAN near 300 K on 44 crystals that are bonded in three dimensions, it lay typically 13% above single crystals' measured values and 50% above polycrystals', and one in ten was off by a factor of 2. None of those was a metal or a magnet, or held hydrogen."}, "notes": ["The conductivity is a mean over directions, for the perfect lattice as it is at 0 K, whether or not that survives to this temperature.", "The force constants were fitted to the forces in 40 randomly displaced supercells, with Born charges found by perturbation theory with PBEsol+U, on the crystal as relaxed in that, with a U of 3.5 eV on Fe and 4.38 eV on Mo.", "The forces are those of the antiferromagnetic state that was calculated, at 0 K. Heat that the spins carry is left out, and so is their scattering of phonons. That scattering would lower the lattice's part, above all where the spins are disordered. In our test at 300 K, MnF₂, MnO and MnTe, and NiO and Fe₂O₃ with a U, came out at 0.7 to 1.4 times their measured conductivities, but Cr₂O₃ at 3.4 times.", "The strongest bonds set the cubic forces' share, which says little of a loosely held atom.", "The carriers' medians are weighted by the heat that each mode carries, and that of the free path needn't be the product of the other two. These medians follow whichever modes still carry the heat, so more scattering can raise them.", "Branches are counted from the lowest at each wavevector.", "The phonons' mesh has 405 wavevectors, and a listed mode's share of the heat is that of all its equivalent wavevectors together. The modes nearest Γ also stand for the longer waves that the mesh misses, so their shares, and those of the lowest frequencies, depend on the mesh.", "Tunnelling between branches is in the conductivity, and is left out of the shares of the heat and of the medians.", "The crystal is taken as perfectly ordered, and any mixing of its elements on one kind of site, as in a solid solution, would usually lower the conductivity, and greatly if their masses differ widely.", "The heat capacity and the diffusivity too are the vibrations' alone.", "Wavevectors q are in the reciprocal axes of the conventional cell.", "The remaining notes are on the crystal's structure and ground state.", "The gap in r²SCAN+U may be too narrow, but a U on Mo or W can also open a gap in a crystal that is really a metal.", "r²SCAN+U can choose the wrong magnetic order, or give one to a crystal that really has none."], "values": {"conductivity_W_per_m_K": 14, "conductivity_by_axis_W_per_m_K": {"a": 14, "b": 14, "c": 14}, "isotopically_pure_conductivity_W_per_m_K": 14, "conductivity_in_100_nm_grains_W_per_m_K": 8.6, "conductivity_by_axis_within_one_100_nm_grain_W_per_m_K": {"a": 8.8, "b": 8.8, "c": 8.3}, "frequency_below_which_heat_is_carried_in_100_nm_grains_cm-1": {"50%": 119, "90%": 268}, "percent_of_heat_by_the_lowest_three_branches_in_100_nm_grains": 54, "lattice_thermal_diffusivity_mm2_per_s": 4.8, "isochoric_heat_capacity_MJ_per_m3_K": 2.93, "heat_carriers": {"median_free_path_nm": 56, "median_speed_km_per_s": 4.1, "median_lifetime_ps": 11, "percent_of_heat_capacity_that_carries_half_the_heat": 0.77}, "frequency_below_which_heat_is_carried_cm-1": {"50%": 91, "90%": 228}, "percent_of_heat_by_frequency_cm-1": {"0 to 50": 20, "50 to 100": 37, "100 to 150": 20, "150 to 200": 10, "200 to 250": 6, "250 to 300": 3, "over 300": 4}, "percent_of_heat_by_branch": {"1": 30, "2": 19, "3": 21, "4": 4, "5": 4, "6": 2, "7 to 54": 21}, "modes_that_carry_the_most_heat": [{"branch": 3, "at": "q = (1/9, 0, 0)", "equivalent_wavevectors": 4, "frequency_cm-1": 61, "speed_km_per_s": 7.3, "lifetime_ps": 37, "percent_of_heat": 6.2}, {"branch": 3, "at": "q = (1/9, 0, 1/5)", "equivalent_wavevectors": 8, "frequency_cm-1": 91, "speed_km_per_s": 8.1, "lifetime_ps": 16, "percent_of_heat": 5.2}, {"branch": 1, "at": "q = (1/9, 0, 0)", "equivalent_wavevectors": 4, "frequency_cm-1": 38, "speed_km_per_s": 4.6, "lifetime_ps": 74, "percent_of_heat": 4.8}, {"branch": 1, "at": "q = (1/9, 0, 1/5)", "equivalent_wavevectors": 8, "frequency_cm-1": 45, "speed_km_per_s": 4.0, "lifetime_ps": 45, "percent_of_heat": 3.7}, {"branch": 3, "at": "q = (0, 0, 1/5)", "equivalent_wavevectors": 2, "frequency_cm-1": 64, "speed_km_per_s": 8.6, "lifetime_ps": 33, "percent_of_heat": 3.3}, {"branch": 1, "at": "q = (2/9, 1/9, 0)", "equivalent_wavevectors": 8, "frequency_cm-1": 73, "speed_km_per_s": 6.2, "lifetime_ps": 16, "percent_of_heat": 2.5}, {"branch": 2, "at": "q = (1/9, 0, 1/5)", "equivalent_wavevectors": 8, "frequency_cm-1": 59, "speed_km_per_s": 5.2, "lifetime_ps": 17, "percent_of_heat": 2.4}, {"branch": 1, "at": "q = (1/9, 1/9, 1/5)", "equivalent_wavevectors": 8, "frequency_cm-1": 49, "speed_km_per_s": 3.5, "lifetime_ps": 40, "percent_of_heat": 2.4}], "heat_capacity_weighted_anharmonic_linewidth_percent_of_frequency": 1.7, "cubic_forces_at_classical_thermal_displacements_percent_of_harmonic": 13, "four_phonon_percent_of_heat_carrying_phonons_scattering": 4, "tunnelling_percent_of_conductivity": 5}, "structure": {"cell": {"a": 4.528, "c": 9.044}, "sites": [["Fe", "2a", 0, 0, 0], ["Ge", "2a", 0, 0, 0.3373], ["Mo", "2a", 0, 0, 0.6698], ["O", "4c", 0.1897, 0.1897, 0.4991], ["O", "4c", 0.1987, 0.1987, 0.1801], ["O", "4c", 0.2066, 0.2066, 0.836]], "relaxed_in": "r²SCAN+U (U = 2.5 eV on Fe and 2.7 eV on Mo)", "starting_structure": "a calculated one from the Alexandria database"}, "ground_state": {"method": "r²SCAN+U", "program": "dft", "energy_above_hull_meV_per_atom": 13, "magnetic_order": "antiferromagnetic"}, "notes_on_the_results": {"notes": ["The conductivity would be 4% higher without four-phonon scattering, and unchanged in the relaxation-time approximation.", "Our own correction for the longest sound waves, which phono3py's mesh samples poorly, gives 15% of the conductivity.", "The grains' walls are taken to scatter every phonon. The conductivity in grains includes 0.70 W/(m K) of tunnelling, which was calculated again with the walls' scattering added to the modes' widths. The values by axis within one grain include tunnelling.", "Tunnelling isn't calculated again for the mean values without four-phonon scattering and with one isotope of each element, but is held at 0.69 W/(m K).", "By the fitted force constants, the lowest optical mode at Γ is 118 cm⁻¹, moving the atoms mostly perpendicular to c, with 61% of its kinetic energy on Mo, 23% on Ge and 10% on Fe; and the lowest mode of the waves that double the cell, at Z, is 78 cm⁻¹, moving the atoms mostly perpendicular to c, with 32% of its kinetic energy on Mo, 24% on Ge, 22% on Fe and 21% on O. A mode can be low because its atoms are heavy, so these shares needn't show which atom is held most loosely.", "A separate calculation of its harmonic spectrum, by frozen waves, found no imaginary mode at its own wavevectors."]}, "run_times": {"this_property": ["Drawing of randomly displaced supercells: 4 s on 4 vCPUs (AMD EPYC).", "r²SCAN+U single point, 44 runs (spin-polarised): from 48 s (144 atoms, 4 k-points) to 5.4 min (180 atoms, 12 k-points) on 16 vCPUs (AMD EPYC), summing to 82 min.", "PBEsol+U single point, 2 runs (36 atoms, 32 k-points, spin-polarised): 24 to 28 s each on 4 vCPUs (AMD EPYC).", "PBEsol+U single point (36 atoms, 100 k-points, spin-polarised): 17 s on 16 vCPUs (AMD EPYC).", "PBEsol+U search for the lowest filling of the orbitals (36 atoms, 9 k-points, spin-polarised, light settings): 98 s on 4 vCPUs (AMD EPYC).", "PBEsol+U relaxation (36 atoms, 32 k-points, spin-polarised, 6 steps): 21 s on 16 vCPUs (AMD EPYC).", "PBEsol+U single point with band energies, 3 runs (36 atoms, 100 k-points, spin-polarised): from 37 s (bands at 14 k-points) to 46 s (bands at 29 k-points) on 16 vCPUs (AMD EPYC), summing to 2.1 min.", "PBEsol+U DFPT permittivity and Born charges with their ground state (36 atoms, 36 k-points, further k-points of its own for the field's response, spin-polarised): 47 s on 16 vCPUs (AMD EPYC).", "phono3py and FourPhonon, phonon Boltzmann transport with three-phonon scattering and randomly sampled four-phonon processes, after a fit of force constants to given forces (18 atoms, 405 three-phonon q-points): 2.9 min on 16 vCPUs (AMD EPYC).", "Together these used 24 vCPU-hours."]}}